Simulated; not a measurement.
{"formula": "Ba5Ta4O15", "space_group": "P-3m1", "property": "point defect", "of": {"defect": "V on Ta's site", "site": ["Ta", "2c", 0, 0, 0.3137]}, "method": {"name": "HSE06 supercell at one k-point, with the atoms held where r²SCAN left them after a search in PBEsol, and corrected for its size", "program": "VASP 6.6.1, with our DFT code for the band gap and the permittivities, and pydefect 0.10.1 for the correction", "known_error": "Twelve levels of V to Ni in five semiconductors, none an oxide or halide, lay 0.2 eV too near the valence band on average and up to 0.75."}, "notes": ["Where V has a partly filled d or f shell, its levels are less sure, since its structures and spins are r²SCAN's, and a hybrid too can misplace such a shell.", "An electron that might trap itself beside it wasn't sought. This V has no valence electron left to give once the defect's charge is 0, so at +2 the further holes are on the host's atoms, some of which may have formed a new bond. Only the nearest neighbours are listed, so longer bonds may be left out.", "The remaining notes are on the crystal's structure and ground state.", "In a wide-gap oxide of Ti, V, Nb, Ta, Mo or W, the gap in r²SCAN is typically 0 to 15% below the measured edge of absorption, by our tests.", "With spin–orbit coupling a gap in r²SCAN is usually too narrow, so it needn't be nearer the real one than the gap without."], "caution": "Some of these results are doubtful; see the notes after them.", "values": {"host_band_gap_eV": 4.53, "stable_charges": [3, 2, 0, -1], "transition_levels": [{"charges": "+3/+2", "above_valence_band_eV": 0.65, "below_conduction_band_eV": 3.88}, {"charges": "+2/0", "above_valence_band_eV": 0.98, "below_conduction_band_eV": 3.55}, {"charges": "0/-1", "above_valence_band_eV": 3.34, "below_conduction_band_eV": 1.19}]}, "structure": {"cell": {"a": 5.8, "c": 11.85}, "sites": [["Ba", "1a", 0, 0, 0], ["Ba", "2d", "1/3", "2/3", 0.2114], ["Ba", "2d", "1/3", "2/3", 0.5681], ["Ta", "2c", 0, 0, 0.3137], ["Ta", "2d", "1/3", "2/3", 0.8962], ["O", "3e", 0.5, 0, 0], ["O", "6i", 0.1633, 0.8367, 0.3859], ["O", "6i", 0.1689, 0.8311, 0.8093]], "relaxed_in": "r²SCAN", "starting_structure": "a measured one from the Crystallography Open Database"}, "ground_state": {"method": "r²SCAN", "program": "our DFT code", "energy_above_hull_meV_per_atom": 0, "magnetic_order": "none"}, "notes_on_the_results": {"notes": ["Charges from +4 to −2 were calculated, in a supercell of 72 atoms whose images lie 10.0 Å apart. There, at one mean-value k-point, away from Γ, VASP relaxed 30 defect structures with PBEsol, and then, with r²SCAN, the best at each charge that the defect held. A relaxation stops, often at its first step in the second functional, once it is predicted to gain under 4 meV more in the first or 8 meV in the second, and that gain is counted. One that runs out of steps may have up to 50 meV left. The size correction (after Kumagai and Oba) uses a static permittivity of 19 to 49 by axis. Of two sites it is on the one that is lowest at a charge of 0, by 1.03 eV in PBEsol. Its other charges were started only there, and on another site its levels may differ.", "VASP then ran HSE06 on six of the defect's structures and on the perfect cell, with the atoms held. Those are the states that were stable in r²SCAN or might become so, and the hybrid hasn't tested any other charge. The valence-band top is the perfect cell's highest level, moved by r²SCAN's step from its k-point to the true top, and the gap of 4.5 eV is HSE06's by our DFT code. These values leave out spin–orbit coupling, which narrows the ground state's gap by 0.11 eV.", "As the Fermi level rises through the gap, the defect's charge goes from +3 to +2, then 0, then −1. (+3/+2) lies 0.65 eV above the valence-band top and 3.88 eV below the conduction-band bottom. (+2/0) lies 0.98 eV above the valence-band top and 3.55 eV below the conduction-band bottom. It takes more than one electron at once (negative U), and there the charge +1 lies 0.69 eV higher. (0/−1) lies 3.34 eV above the valence-band top and 1.19 eV below the conduction-band bottom.", "Counting from the valence-band top, the study from r²SCAN's energies, in the same gap, has (+3/+2) at 0.74 eV; (+2/0) at 0.87 eV; (0/−1) at 3.79 eV.", "At a charge of 0, it has 6 O at 1.70 to 2.31 Å, where Ta had 6 O at 1.85 to 2.24 Å. At a charge of −1, with one unpaired electron and 93% of the atoms' spin on one V, it has 6 O at 1.75 to 2.35 Å, where Ta had 6 O at 1.85 to 2.24 Å. At a charge of +2, it has 6 O at 1.66 to 2.44 Å, where Ta had 6 O at 1.85 to 2.24 Å, and lies 0.5 Å off the site, and 2 O atoms have moved 0.7 Å off their sites. At a charge of +3, with one unpaired electron and 88% of the atoms' spin on two O, it has 6 O at 1.65 to 2.28 Å, where Ta had 6 O at 1.85 to 2.24 Å, and lies 0.6 Å off the site, and 2 O atoms have moved 0.7 to 0.8 Å off their sites.", "At a charge of +3, HSE06 leaves a force of 1.8 eV/Å, net of any in the perfect cell, on an atom, so that state might gain up to some tenths of an eV by relaxing.", "In the study in r²SCAN, but for the move of the valence-band top to HSE06's, the last hole at a charge of +3 and +2 is bound hardly more deeply, if at all, than one that traps itself in the perfect crystal, which gains 0.68 eV with its self-interaction avoided. So it may belong or pass to the host, and those charges may not be stable. In such a compound of Ta, HSE06's gap may be too wide as well as too narrow, and the levels' depths err with it."]}, "run_times": {"this_property": ["Our DFT code, HSE06 single point with band energies (24 atoms, 36 k-points, bands at 1 k-point): 71 s on 16 vCPUs (AMD EPYC).", "Our DFT code, r²SCAN single point with band energies (24 atoms, 75 k-points, bands at 4 k-points): 15 s on 4 vCPUs (AMD EPYC).", "Our DFT code, r²SCAN DFPT Γ-point phonons, permittivity and Born charges with their ground state (24 atoms, 36 k-points, further k-points of its own for the field's response): 56 s on 16 vCPUs (AMD EPYC).", "pydefect, finite-size charge corrections, 44 runs: 2 to 6 s each on 4 vCPUs, summing to 2.1 min.", "Its runs, timed or not, include those on the perfect crystal, and the semilocal search for the defect's structures."]}}